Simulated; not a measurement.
{"formula": "FeAsSe", "space_group": "P2_1/c", "property": "elastic stiffness", "method": {"name": "r²SCAN, from the stresses under strains of about 1% with the atoms relaxed, at 0 K", "program": "dft", "known_error": "In our tests of r²SCAN on semiconductors and insulators without moments, the bulk modulus was typically 6% from the measured one (167 crystals), and the shear modulus 4%, mostly too high (57)."}, "notes": ["The constants are the independent ones, in Voigt's notation, with x along a and y in the plane of a and b.", "The first three moduli are a polycrystal's, as Hill's means of Reuss's and Voigt's bounds, and they give the sound speeds and the Debye temperature. The hydrostatic bulk modulus is a single crystal's, in the limit of zero pressure. The minimum conductivity is Cahill's estimate of what vibrations alone would carry in the same solid fully disordered, at high temperature, and isn't the crystal's.", "An elastically stable crystal can still have unstable vibrations."], "structure": {"cell": {"a": 5.897, "b": 5.838, "c": 5.937, "beta": 112.9}, "sites": [["Fe", "4e", 0.2242, 0.0002, 0.2091], ["As", "4e", 0.3571, 0.6362, 0.123], ["Se", "4e", 0.1558, 0.1313, 0.8218]], "relaxed_in": "r²SCAN", "starting_structure": "a calculated one from the Materials Project"}, "values": {"bulk_modulus_GPa": 136, "shear_modulus_GPa": 112, "young_modulus_GPa": 263, "poisson_ratio": 0.18, "elastically_stable": true, "elastic_constants_GPa": {"C11": 294, "C12": 54.6, "C13": 57.5, "C22": 331, "C23": 44.0, "C33": 294, "C44": 107, "C55": 92.6, "C66": 119, "C15": 10.3, "C25": -13.2, "C35": -28.8, "C46": -21.1}, "density_g_per_cm3": 7.4, "hydrostatic_bulk_modulus_GPa": 135, "bulk_modulus_bounds_GPa": [135, 137], "shear_modulus_bounds_GPa": [109, 115], "universal_anisotropy_index": 0.27, "bulk_over_shear_modulus": 1.22, "young_moduli_along_x_y_z_GPa": [273, 316, 270], "linear_compressibilities_along_x_y_z_per_TPa": [2.42, 2.3, 2.67], "longitudinal_sound_speed_km_per_s": 6.21, "transverse_sound_speed_km_per_s": 3.89, "mean_sound_speed_km_per_s": 4.28, "debye_temperature_K": 509, "minimum_lattice_thermal_conductivity_W_per_m_K": 1.2}, "measured": ["Measured: density 7.24 g/cm³ (arsenopyrite type, 298 K, X-ray density)."], "ground_state": {"method": "r²SCAN", "program": "dft", "energy_above_hull_meV_per_atom": 82, "magnetic_order": "none"}, "notes_on_the_results": {"notes": ["The remaining notes are on the crystal's structure and ground state.", "At its size, the gap in r²SCAN is typically 20 to 40% too narrow, by our tests, and can be under half the real one."]}, "run_times": {"this_property": ["r²SCAN relaxation in a fixed cell for the elastic constants, 4 runs (12 atoms, 280 k-points): from 24 s (5 steps) to 50 s (4 steps) on 16 vCPUs (AMD EPYC), summing to 2.6 min.", "r²SCAN relaxation in a fixed cell for the elastic constants, 3 runs (12 atoms, 280 k-points): from 90 s (4 steps) to 2.0 min (5 steps) on 4 vCPUs, summing to 5.3 min.", "r²SCAN relaxation in a fixed cell for the elastic constants (12 atoms, 280 k-points, 5 steps): 4 s on one H100 GPU.", "Together these used 63 vCPU-minutes and 4 s of an H100."]}}